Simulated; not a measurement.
{"formula": "RhPd3Pt3", "space_group": "R-3", "property": "electric field gradients and quadrupole couplings", "method": {"name": "r²SCAN", "program": "our DFT code", "known_error": "These runs use our DFT code's usual PAW data, as the ground state did."}, "notes": ["The gradients are for atoms at rest. Vzz is the tensor's principal value of largest size. A coupling is the size of eQVzz/h, for the isotope's tabulated quadrupole moment Q (Stone, IAEA, INDC(NDS)-0833, 2021).", "Spin–orbit coupling is left out, which can move the gradients at and beside Pt. In our tests it moved some heavy elements' by next to nothing, and Bi's in Bi₂Se₃ by over half.", "We haven't compared a gradient at Pt with measurement, so the known error doesn't cover it.", "The gradients are those of the magnetic state, whose order, uneven filling of the orbitals or slight distortion can give a site a gradient or an asymmetry that the structure's symmetry forbids. Where it makes a site's atoms differ, the largest is given. An NQR line leaves out the hyperfine field of that order, which would split it.", "The remaining notes are on the crystal's structure and ground state.", "The magnetic orders were compared without spin–orbit coupling, which is strong on Rh, and can change which is lowest.", "r²SCAN can give a metal moments that are too large, or that the real one lacks, and can choose the wrong order."], "caution": "Some of these results are doubtful; see the notes after them.", "values": {"sites": {"Rh": {"Vzz_1e21_V_per_m2": 0.46, "asymmetry": 0.0}, "Pd": {"Vzz_1e21_V_per_m2": -0.87, "asymmetry": 0.91, "isotope": "105Pd", "quadrupole_coupling_size_MHz": 13.9, "highest_NQR_line_MHz": 3.72}, "Pt": {"Vzz_1e21_V_per_m2": -1.72, "asymmetry": 0.31, "Vzz_axis": "at 81° to its shortest bond (to Pt)"}}}, "structure": {"cell": {"a": 7.324, "c": 13.544}, "sites": [["Rh", "6c", 0, 0, 0.2474], ["Pd", "18f", 0.0477, 0.2375, 0.4157], ["Pt", "18f", 0.0513, 0.2408, 0.9162]], "relaxed_in": "r²SCAN", "starting_structure": "a calculated one from the Alexandria database"}, "ground_state": {"method": "r²SCAN", "program": "our DFT code", "energy_above_hull_meV_per_atom": 24, "magnetic_order": "ferromagnetic"}, "notes_on_the_results": {"notes": ["By Löwdin's projections in our DFT code, Pt's d orbitals hold 8.93 electrons, and dxy + dx²−y² − (dxz + dyz)/2 − dz² is −0.06, with z along the axis of Vzz. These counts move charge from anions to cations, so they compare only between sites with like neighbours, and to about 0.03 electron. A positive imbalance makes Vzz more positive, but uneven p orbitals, which aren't counted, often outweigh it.", "The gradient at Pd and Pt is what is left of large parts that cancel. In our repeats of gradients over 0.3 × 10²¹ V/m² that passed our other checks, our DFT code's and VASP's sizes differed by over a quarter at 3 of 36 sites of Pd.", "At Rh and Pd, a coarser mesh of k-points may change the gradient by up to a quarter, or by 0.04 × 10²¹ V/m² where it is small.", "Where the asymmetry is near 1, Vzz's sign and axis say little."]}, "run_times": {"this_property": ["Our DFT code, r²SCAN single point with electric field gradients (14 atoms, 1,125 k-points, spin-polarised): 8.6 min on 16 vCPUs (Intel Xeon).", "Our DFT code, r²SCAN single point with electric field gradients on a coarser k-mesh as a check (14 atoms, 484 k-points, spin-polarised): 83 s on 16 vCPUs (Intel Xeon).", "Our DFT code, r²SCAN single point (14 atoms, 8×8×8 k-mesh, spin-polarised): 78 s on 16 vCPUs (Intel Xeon).", "Together these used 3.0 vCPU-hours."]}}